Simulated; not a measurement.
{"formula": "CsGdCdSe3", "space_group": "Cmcm", "property": "relaxed structure and formation energy", "method": {"name": "r²SCAN+rVV10", "program": "dft", "known_error": "On compounds with a large volume per atom in our tests, it missed measured formation enthalpies by 0.06 eV per atom and volumes by 1.7% on average. Its competing phases and elements may have used one too. Put on one zero, their energies agreed within 0.13 meV per atom in nine of ten, but about one magnetic run in fifty ended in another state."}, "notes": ["A learned potential took the relaxation's first steps, and DFT finished it. No distortion of lower symmetry was looked for, except any that an order of spins or orbitals brings, so the crystal may be unstable against one.", "The hull is built from a list of measured and predicted phases of these elements, in the same method. Most of those were relaxed by a learned potential and then loosely by DFT, which in a few left the potential's cell as it was.", "A label such as Se1 counts that element's sites, in the structure's order.", "The formation energy is relative to bcc Cs, ferromagnetic hcp Gd, hcp Cd and trigonal Se.", "Our list of phases has no other structure of this formula, so none was compared.", "Its gap is called direct or indirect in the zone of the magnetic cell, which is twice as large as the crystal's primitive cell and folds its bands.", "The gap in r²SCAN+rVV10 is typically 20 to 30% too narrow, by our tests.", "r²SCAN+rVV10 can choose the wrong magnetic order, or give one to a crystal that really has none."], "values": {"formation_energy_eV_per_atom": -1.595, "energy_above_hull_meV_per_atom": 0, "cohesive_energy_eV_per_atom": 4.01, "band_gap_eV": 2.55, "gap_is_direct": false, "least_direct_gap_eV": 2.57, "density_g_per_cm3": 5.63, "volume_Å3_per_atom": 31.43, "magnetic_order": "antiferromagnetic", "kind_of_order_is_decided_in_this_method": true, "net_moment_μB_per_formula_unit": 0.0, "dimensions_of_bonding": 3, "is_polar": false, "nearest_neighbours_Å": {"Cd–Se": 2.6, "Gd–Se": 2.92, "Cs–Se": 3.6}, "neighbours": {"Cs": "8 Se (2 at 3.60, 4 at 3.78 and 2 at 3.82 Å)", "Gd": "6 Se (4 at 2.92 and 2 at 2.94 Å) [GdSe₆ octahedron, angles 86 to 94°]", "Cd": "4 Se (2 at 2.60 and 2 at 2.68 Å) [CdSe₄ tetrahedron, angles 106 to 122°]", "Se1": "2 Cd at 2.68 Å, 2 Gd at 2.94 Å and 2 Cs at 3.60 Å", "Se2": "1 Cd at 2.60 Å, 2 Gd at 2.92 Å and 3 Cs (2 at 3.78 and 1 at 3.82 Å)"}, "shortest_distances_of_other_pairs_Å": {"Gd–Cd": 3.58}, "lowest_mixture_of_other_formulas": [{"formula": "CsGdSe2", "space_group": "P6_3/mmc", "share_of_atoms": 0.667, "formation_energy_eV_per_atom": -2.014, "structure_is_by_analogy": true}, {"formula": "CdSe", "space_group": "P6_3mc", "share_of_atoms": 0.333, "formation_energy_eV_per_atom": -0.726, "structure_is_from": "the Materials Project"}], "energy_above_that_mixture_meV_per_atom": -11}, "measured": ["Measured at 153 K: a = 4.278 Å, b = 15.832 Å and c = 11.155 Å (Mitchell et al., Inorganic Chemistry, 2003; COD 4313792). The relaxed volume is 0.1% smaller. In the measured cell, the relaxed fractional coordinates put every atom within 0.02 Å of its measured place.", "Measured: band gap 2.6 eV (single crystal, (010) face).", "Measured: band gap 2.54 eV (single crystal, (001) face).", "Measured: density 5.621 g/cm³ (orthorhombic, 153 K, calculated from X-ray cell).", "Measured: density 5.621 g/cm³ (orthorhombic, 153 K, X-ray density).", "Measured: volume 31.48 Å³/atom (153 K, diffraction)."], "structure": {"cell": {"a": 4.281, "b": 15.797, "c": 11.156}, "sites": [["Cs", "4c", 0, 0.2571, 0.25], ["Gd", "4a", 0, 0, 0], ["Cd", "4c", 0, 0.5423, 0.25], ["Se", "4c", 0, 0.9403, 0.25], ["Se", "8f", 0, 0.3782, 0.5463]], "relaxed_in": "r²SCAN+rVV10", "before_relaxation": {"source": "a measured one from the Crystallography Open Database", "space_group": "Cmcm", "cell": {"a": 4.278, "b": 15.832, "c": 11.155}, "sites": [["Cs", "4c", 0, 0.2577, 0.25], ["Gd", "4a", 0, 0, 0], ["Cd", "4c", 0, 0.5417, 0.25], ["Se", "4c", 0, 0.9404, 0.25], ["Se", "8f", 0, 0.3786, 0.5471]]}}, "notes_on_the_results": {"notes": ["Through its 6 Se, Gd shares edges with 2 Gd and 4 Cd, and corners with 2 Gd (Gd–Se–Gd 143°). Through its 4 Se, Cd shares edges with 4 Gd, and corners with 2 Cd (Cd–Se–Cd 106°). That count leaves out Cs.", "The relaxed crystal is itself among the listed phases, and the Materials Project or the COD lists a sample in its space group."]}, "run_times": {"relaxation_and_ground_state": ["r²SCAN+rVV10 single point, 7 runs (spin-polarised): from 14 s (12 atoms, 24 k-points, light settings) to 31 s (24 atoms, 12 k-points, light settings) on 4 vCPUs (AMD EPYC), summing to 2.5 min.", "r²SCAN+rVV10 single point, 8 runs (spin-polarised): from 11 s (24 atoms, 12 k-points, light settings) to 78 s (24 atoms, 72 k-points) on 16 vCPUs, summing to 3.2 min.", "r²SCAN+rVV10 relaxation (12 atoms, 24 k-points, spin-polarised, 6 steps): 12 s on 16 vCPUs (AMD EPYC).", "r²SCAN+rVV10 single point with band energies, 2 runs (24 atoms, 72 k-points, spin-polarised): 82 s (bands at 50 k-points) and 1.7 min (bands at 29 k-points) on 16 vCPUs.", "Together these used 1.9 vCPU-hours."]}}